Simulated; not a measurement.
{"formula": "ZnS", "space_group": "P3m1", "property": "band gap", "method": {"name": "HSE06, without phonons or spin–orbit coupling, but for the values that name the coupling", "program": "dft", "known_error": "In our tests on 150 semiconductors to which it gave 1 to 4 eV, HSE06 missed the measured gap by 0.3 eV on average, and was up to about 1 eV too narrow in ionic ones."}, "structure": {"cell": {"a": 3.81, "c": 56.043}, "sites": [["Zn", "1a", 0, 0, 0], ["Zn", "1a", 0, 0, 0.1112], ["Zn", "1a", 0, 0, 0.2778], ["Zn", "1a", 0, 0, 0.389], ["Zn", "1a", 0, 0, 0.5555], ["Zn", "1a", 0, 0, 0.6667], ["Zn", "1a", 0, 0, 0.8334], ["Zn", "1b", "1/3", "2/3", 0.0556], ["Zn", "1b", "1/3", "2/3", 0.2222], ["Zn", "1b", "1/3", "2/3", 0.4445], ["Zn", "1b", "1/3", "2/3", 0.6111], ["Zn", "1b", "1/3", "2/3", 0.7778], ["Zn", "1b", "1/3", "2/3", 0.889], ["Zn", "1c", "2/3", "1/3", 0.1667], ["Zn", "1c", "2/3", "1/3", 0.3334], ["Zn", "1c", "2/3", "1/3", 0.5], ["Zn", "1c", "2/3", "1/3", 0.7222], ["Zn", "1c", "2/3", "1/3", 0.9445], ["S", "1a", 0, 0, 0.0416], ["S", "1a", 0, 0, 0.1528], ["S", "1a", 0, 0, 0.3194], ["S", "1a", 0, 0, 0.4306], ["S", "1a", 0, 0, 0.5972], ["S", "1a", 0, 0, 0.7084], ["S", "1a", 0, 0, 0.8751], ["S", "1b", "1/3", "2/3", 0.0973], ["S", "1b", "1/3", "2/3", 0.2639], ["S", "1b", "1/3", "2/3", 0.4861], ["S", "1b", "1/3", "2/3", 0.6528], ["S", "1b", "1/3", "2/3", 0.8194], ["S", "1b", "1/3", "2/3", 0.9306], ["S", "1c", "2/3", "1/3", 0.2084], ["S", "1c", "2/3", "1/3", 0.3751], ["S", "1c", "2/3", "1/3", 0.5416], ["S", "1c", "2/3", "1/3", 0.7639], ["S", "1c", "2/3", "1/3", 0.9861]], "relaxed_in": "r²SCAN", "starting_structure": "a calculated one from the Materials Project"}, "values": {"band_gap_eV": 3.39, "gap_type": "direct", "valence_top_at": "Γ", "conduction_bottom_at": "Γ", "least_direct_gap_eV": 3.39, "band_gap_with_spin_orbit_eV": 3.37}, "measured": ["Measured on ZnS (phase not stated): band gap 3.6 eV (bulk).", "Measured on ZnS (zinc blende, F-43m): band gap 3.7 eV.", "Measured on ZnS (cubic, F-43m): band gap 3.8 eV (single crystal).", "Measured on ZnS (β, F-43m): band gap 3.6 eV (0 K).", "Measured on ZnS (sphalerite, F-43m): band gap 3.6 eV.", "Measured on ZnS (sphalerite, F-43m): band gap 3.54 eV (298 K)."], "ground_state": {"method": "r²SCAN", "program": "dft", "energy_above_hull_meV_per_atom": 0, "band_gap_eV": 2.72, "magnetic_order": "none"}, "notes_on_the_results": {"notes": ["The gap with spin–orbit coupling is HSE06's, less the 0.02 eV that the coupling takes from the gap in r²SCAN on this structure."]}, "run_times": {"this_property": ["HSE06 single point with band energies (36 atoms, 36 k-points, bands at 1 k-point): 55 s on 32 vCPUs (AMD EPYC).", "r²SCAN+SOC single point with band energies (36 atoms, 36 k-points, with a search for the band edges over many further k-points): 3.4 min on 16 vCPUs (AMD EPYC).", "Together these used 83 vCPU-minutes.", "Of these, the runs added for a study of the band edges with spin–orbit coupling (methods run: r²SCAN+SOC) used 54 vCPU-minutes.", "A calculation may also rest on runs that weren't added for it."]}}